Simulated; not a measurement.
{"formula": "Ba3MgNb2O9", "space_group": "P-3m1", "property": "point defect", "of": {"defect": "K on Ba's site", "site": ["Ba", "2d", "1/3", "2/3", 0.3331]}, "method": {"name": "HSE06 supercell at one k-point, with the atoms held where r²SCAN left them after a search in PBEsol, and corrected for its size", "program": "VASP 6.6.1, with our DFT code for the band gap and the permittivities, and pydefect 0.10.1 for the correction", "known_error": "Only two deep acceptors' levels were checked, which were 0.06 and 0.13 eV deeper than measured; it binds localised holes less deeply than our study in r²SCAN, by up to 2 eV in the widest gaps."}, "notes": ["This K has no valence electron left to give once the defect's charge is −1, so at +1 the further holes are on the host's atoms, some of which may have formed a new bond. Only the nearest neighbours are listed, so longer bonds may be left out.", "In such a compound of Nb, HSE06's gap may be too wide as well as too narrow, and the levels' depths err with it.", "The remaining notes are on the crystal's structure and ground state.", "In a wide-gap oxide of Ti, V, Nb, Ta, Mo or W, the gap in r²SCAN is typically 0 to 15% below the measured edge of absorption, by our tests."], "caution": "Some of these results are doubtful; see the notes after them.", "values": {"host_band_gap_eV": 4.27, "stable_charges": null, "transition_levels": [{"charges": "+1/-1", "above_valence_band_eV": null, "below_conduction_band_eV": null}]}, "structure": {"cell": {"a": 5.785, "c": 7.1}, "sites": [["Ba", "1a", 0, 0, 0], ["Ba", "2d", "1/3", "2/3", 0.3331], ["Mg", "1b", 0, 0, 0.5], ["Nb", "2d", "1/3", "2/3", 0.8212], ["O", "3e", 0.5, 0, 0], ["O", "6i", 0.1718, 0.8282, 0.6745]], "relaxed_in": "r²SCAN", "starting_structure": "a measured one from the Crystallography Open Database"}, "ground_state": {"method": "r²SCAN", "program": "our DFT code", "energy_above_hull_meV_per_atom": 0, "magnetic_order": "none"}, "notes_on_the_results": {"notes": ["Charges from +1 to −1 were calculated, in a supercell of 90 atoms whose images lie 10.0 Å apart. There, at one mean-value k-point, away from Γ, VASP relaxed eight defect structures with PBEsol, and then, with r²SCAN, the best at each charge that the defect held. A relaxation stops, often at its first step in the second functional, once it is predicted to gain under 4 meV more in the first or 8 meV in the second, and that gain is counted. One that runs out of steps may have up to 50 meV left. The size correction (after Kumagai and Oba) uses a static permittivity of 27 to 45 by axis. Of two sites it is on the one that is lowest at a charge of −1, by 0.15 eV in PBEsol. Its other charges were started only there, and on another site its levels may differ.", "VASP then ran HSE06 on three of the defect's structures and on the perfect cell, with the atoms held. Those are the states that were stable in r²SCAN or might become so, and the hybrid hasn't tested any other charge. The valence-band top is the perfect cell's highest level, moved by r²SCAN's step from its k-point to the true top, and the gap of 4.3 eV is HSE06's by our DFT code.", "The study in r²SCAN has these doubts. A hole traps itself beside it by 0.63 eV, and in the perfect crystal by 0.48 eV, so the defect hardly binds it, and the energy and levels at a charge of 0 aren't counted. The hybrid ran only on its structures, so a level beside a charge of 0 isn't settled here either.", "As the Fermi level rises through the gap, the defect's charge seems to go from +1 to −1. (+1/−1) isn't settled, and came out 0.47 eV above the valence-band top and 3.80 eV below the conduction-band bottom. It takes more than one electron at once, but there the charge 0 lies 0.07 eV higher, so near that a negative U isn't shown.", "Counting from the valence-band top, the study from r²SCAN's energies, in the same gap, has (+1/0) unsettled at 0.11 eV; (0/−1) at 0.63 eV. That study's energy at a charge of 0 isn't plain r²SCAN's, whose self-interaction tends to spread a carrier. The trapped hole's energy is taken from its orbital, as calculated in the same structure without that carrier. Not all of that study's levels are settled.", "At a charge of −1, it has 12 O at 2.93 to 2.96 Å, 4 Nb at 3.42 to 3.48 Å and 3 Mg at 3.53 Å, where Ba had 12 O at 2.90 Å, 4 Nb at 3.47 to 3.52 Å and 3 Mg at 3.54 Å. At a charge of +1, it has 11 O at 2.58 to 3.06 Å and 3 Nb at 3.39 to 3.42 Å, where Ba had 12 O at 2.90 Å and 4 Nb at 3.47 to 3.52 Å (of which 1 Nb is now 3.96 Å away and 1 O is now 3.17 Å away), and 2 O atoms have moved 0.7 to 0.8 Å towards the defect's site.", "With self-interaction taken out, the study in r²SCAN traps a hole 0.63 eV from the valence-band top, at a charge of 0. Methods can differ by half an eV or more on such a carrier, even on one structure."]}, "run_times": {"this_property": ["Our DFT code, r²SCAN single point (15 atoms, 4×4×4 k-mesh): 8 s on 4 vCPUs (AMD EPYC).", "Our DFT code, HSE06 single point with band energies (15 atoms, 36 k-points, bands at 2 k-points): 39 s on 16 vCPUs (AMD EPYC).", "Our DFT code, r²SCAN single point with band energies (15 atoms, 100 k-points, bands at 4 k-points): 9 s on 4 vCPUs (AMD EPYC).", "Our DFT code, r²SCAN DFPT Γ-point phonons, permittivity and Born charges with their ground state (15 atoms, 4×4×4 k-mesh, further k-points of its own for the field's response): 44 s on 16 vCPUs (Intel Xeon).", "pydefect, finite-size charge corrections, 16 runs: 2 to 4 s each on 4 vCPUs, summing to 43 s.", "Its runs, timed or not, include those on the perfect crystal, and the semilocal search for the defect's structures."]}}